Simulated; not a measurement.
{"formula": "CoNi2Ir", "space_group": "Pmm2", "property": "magnetic ground state among collinear orders", "method": {"name": "r²SCAN", "program": "dft", "known_error": "On metals of V to Ni other than oxides and halides in our tests, it told rightly whether a magnet has a net moment or is an antiferromagnet in 82 of 96, made strong magnets' net moments 14% too large on average, and gave moments to 13 of 22 that have no magnetic order. Its competing phases and elements may have used any of our builds. Put on one zero, their energies agreed within 0.13 meV per atom in nine of ten, but about one magnetic run in fifty ended in another state."}, "notes": ["The moments are spins alone, and a site's is that within a sphere whose radius is about 0.4 of its atom's shortest bond.", "A label such as Ni1 counts that element's sites, in the structure's order.", "The values with spin–orbit coupling rest on a further run, with no atom moved and the spins started along c. All the others leave it out.", "Moments that are too large can reverse the polarisation's sign, as they do in iron.", "r²SCAN puts the magnetic metals Cr, Fe and Co too low in energy beside many of their compounds, so one that has been made can seem unstable, most of all where that element is among its competing phases.", "In our tests r²SCAN made most magnetic metals' net moments too large, a few by over half. A weak moment can be several times too large, and even a large one may not be real.", "The magnetic orders were compared without spin–orbit coupling, which is strong on Ir, and can change which is lowest."], "caution": "Some of these results are doubtful; see the notes after them.", "structure": {"cell": {"a": 2.586, "b": 4.123, "c": 4.417}, "sites": [["Co", "1a", 0, 0, 0], ["Ni", "1c", 0.5, 0, 0.486], ["Ni", "1d", 0.5, 0.5, 0.1698], ["Ir", "1b", 0, 0.5, 0.6684]], "relaxed_in": "r²SCAN", "starting_structure": "a calculated one from the Alexandria database"}, "values": {"magnetic_order": "ferromagnetic", "kind_of_order_is_decided_in_this_method": true, "net_moment_μB_per_formula_unit": 4.32, "magnetisation_T": 1.07, "site_moments_μB": {"Co": 2.15, "Ni1": 0.9, "Ni2": 0.73, "Ir": 0.78}, "spin_polarisation_at_fermi_level_percent": -57, "with_spin_orbit": {"sizes_of_spin_moments_μB": {"Co": 2.14, "Ni": {"from": 0.72, "to": 0.87}, "Ir": 0.74}, "net_spin_moment_μB_per_formula_unit": 4.24}, "without_it_on_the_same_k_points": {"sizes_of_spin_moments_μB": {"Co": 2.15, "Ni": {"from": 0.73, "to": 0.9}, "Ir": 0.78}, "net_spin_moment_μB_per_formula_unit": 4.32}, "list_of_orders": [{"order": "parallel spins", "energy_meV_per_magnetic_atom": 0}, {"order": "spins opposed in none of the Co–Ni1 pairs at 2.51 Å, all at 2.61 Å and none of the Co–Co pairs at 4.12 Å (0.4 μB on Ni and 0.1 μB on Ir)", "energy_meV_per_magnetic_atom": 75}, {"order": "spins opposed in none of the Co–Ni1 pairs at 2.51 Å, none at 2.61 Å and all of the Co–Co pairs at 4.12 Å (0.6 μB on Ni and no moment on Ir)", "energy_meV_per_magnetic_atom": 93}]}, "ground_state": {"method": "r²SCAN", "program": "dft", "energy_above_hull_meV_per_atom": 40}, "notes_on_the_results": {"notes": ["By their coarse meshes of k-points, the list's energies can be several meV off.", "The polarisation is averaged over about 0.1 eV, and is negative since it favours the minority spin.", "This is the lowest state found from 18 collinear starts. The list's distances and energies, per Co or Ni atom, are from rougher runs with fewer k-points, on the structure relaxed from parallel spins. With the two compared states relaxed and with the full k-points, the best other state lies 73 meV per Co or Ni atom higher. The list leaves out further states, from +107 up."]}}